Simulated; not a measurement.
{"property": "migration barrier of a dopant or an impurity", "host": "YOF", "host_structure": "rhombohedral", "guest": "Na", "defect": "interstitial Na", "charge": 1, "unpaired_electrons": 0, "choice_of_charge": "Only this charge was tried. It needn't be the stable one at a given Fermi level.", "definition": "The highest point of the lowest path that was found on which the guest can travel without end in at least one direction, counted from the defect's lowest form (a form is a relaxed local minimum), at a fixed charge and spin. As for diffusion in equilibrium, the path needn't pass through that form, though a guest that starts there has to get out of it first. The guest may take a host atom's site while that atom stays beside it (within 3.3 Å for the lowest form, unless the path has a lower one, and about 4.7 Å on the way, or 0.3 Å more in the larger cell). It leaves out the energy to form the defect, and any trapping at others.", "method": "Plane-wave PAW DFT in our DFT code, on the host's r²SCAN lattice, with the supercell fixed and all atoms free. Forms were relaxed from many starts and joined by climbing-image elastic bands, in r²SCAN at 420 eV, in 96 sites with one mean-value k-point. The search then went on from its low forms and hops in 288 sites with the Γ point. In all it took 47 relaxations and 17 bands in r²SCAN. r²SCAN's barrier is from single points on the deciding structures, at 520 eV with one mean-value k-point. HSE06's adds to each of those the change from r²SCAN to HSE06 in the 96-site cell, where both relaxed the forms and the bands. HSE06 had no search of its own. The barrier has no spin polarisation. Single points at 420 eV, with the searches' k-points, then tested the lowest form and the highest saddle against r²SCAN's triplet and, if that lay under 2.5 eV above, against a start with opposite spins. Warnings about magnetism can come from those. A charged cell has a uniform background, and no correction, which would nearly cancel in a barrier. There is no zero-point, thermal, spin–orbit or added dispersion term.", "known_errors": "Against measured barriers of interstitials, r²SCAN missed 13 in covalent semiconductors, mostly silicon, by 0.11 eV on average (at worst 0.75 too low); 5 of H, Li and He in TiO₂, SnO₂ and In₂O₃ by 0.42 eV on average (at worst 1.15 too low); and 10 loosely measured ones, most in nitrides, by 0.43 eV on average (at worst 1.15 too low). HSE06 did about as well. None was of a halogen or in HfO₂, ZrO₂ or Al₂O₃, and a measured barrier can include trapping or be along a harder direction. The search can miss a lower form or path. A second one, with other random starts and twice the effort, moved 3 of 97 barriers by over 0.1 eV. VASP, on the same structures, came within 0.02 eV of 18 r²SCAN barriers of closed-shell defects in hosts with a gap, on average, and 0.11 at worst.", "migration_barrier_eV": {"r2SCAN": 3.35, "HSE06": 3.29}, "r2SCAN_barrier_is_for_travel": "within the (0 0 1) plane", "directions": {"about": "These are r²SCAN's as relaxed, and those by extent count from form A. Directions and planes are in the conventional cell, and stand for their equivalents, which together may span more dimensions than one path does. All but the lowest had a lighter search, and so are upper bounds.", "r2SCAN_barriers_by_extent_of_travel_eV": {"within the (0 0 1) plane": 3.35, "in all three dimensions": 3.49}}, "path": {"about": "Structures and energies here are r²SCAN's as relaxed, before the final single points, and energies count from form A. A letter stands for all of a form's copies by symmetry, and a hop may be taken either way. Up to five of the lowest forms are listed, with those on the path. Other atoms than those named may lie well off their sites.", "forms": {"A": {"r2SCAN_energy_eV": 0.0, "is": "Na between the sites. Nearest to the guest are 6 F at 2.26 to 2.27 Å and 2 O at 2.28 Å."}, "B": {"r2SCAN_energy_eV": 1.03, "is": "Na between the sites. Nearest to the guest are 6 O at 2.33 Å, 2 F at 2.43 Å and 6 Y at 2.74 Å."}}, "hops": [{"hop": 1, "between": ["A", "A"], "largest_moves": "Na by 3.8 Å", "r2SCAN_energies_along_it_eV": [0.0, 0.16, 0.9, 2.15, 3.13, 3.35, 3.14, 2.17, 0.91, 0.16, 0.0], "is_the_highest": true}], "a_sequence_of_hops_that_repeats": [1], "at_the_highest_saddle": "Nearest to the guest are 2 F at 1.93 to 2.01 Å, 2 O at 2.29 Å and 1 Y at 2.39 Å."}, "r2SCAN_as_relaxed_by_sites_in_the_supercell_eV": {"96": 3.25, "288": 3.35, "96, for the larger cell's form and saddle": 3.25}, "structures": {"about": "The cells are the host's r²SCAN ones. The atoms are those within 4.5 Å of the guest, in Å from it, as r²SCAN relaxed them. The saddle needn't lie beside the lowest form.", "space_group": "R-3m (166)", "conventional_cell_ang": [[3.796, 0.0, 0.0], [-1.898, 3.288, 0.0], [0.0, 0.0, 18.905]], "supercell_ang": [[15.185, 0.0, 0.0], [7.593, 13.151, 0.0], [0.0, 0.0, 18.905]], "lowest_form": ["Na 0.00 0.00 0.00", "F 0.00 2.15 0.68", "F 1.87 -1.08 0.68", "F 0.00 -2.16 -0.68", "F -1.87 -1.08 0.68", "F 1.87 1.08 -0.68", "F -1.87 1.08 -0.69", "O 0.00 0.00 -2.28", "O 0.00 0.00 2.28", "Y -1.97 1.14 1.82", "Y -1.97 -1.14 -1.82", "Y 1.97 1.13 1.82", "Y 0.00 2.27 -1.82", "Y 0.01 -2.28 1.82", "Y 1.97 -1.14 -1.82", "F 0.01 4.37 -0.69", "F -3.78 2.19 0.69", "F 3.78 -2.18 -0.69", "F 3.79 2.18 0.69", "F 0.01 -4.37 0.69", "F -3.78 -2.19 -0.69", "O -1.90 3.30 2.31", "O -1.90 -3.30 2.31", "O -3.80 0.00 2.31", "O -1.90 -3.30 -2.31", "O 1.91 3.30 2.31", "O -3.81 0.00 -2.31", "O -1.90 3.30 -2.31", "O 1.91 3.29 -2.31", "O 1.91 -3.30 -2.31", "O 1.91 -3.30 2.31", "O 3.81 0.00 2.31", "O 3.81 0.00 -2.31"], "highest_saddle": ["Na 0.00 0.00 0.00", "F 1.64 -0.95 0.33", "F -1.32 0.76 1.32", "O 0.48 1.64 -1.52", "O -1.19 -1.24 -1.52", "Y -1.71 0.98 -1.34", "Y 0.64 -0.37 2.63", "Y 2.59 0.73 -1.14", "Y 0.66 -2.61 -1.14", "F 2.48 0.92 1.43", "F 0.44 -2.61 1.43", "F -1.46 2.94 -0.11", "F -3.27 -0.21 -0.11", "O 2.53 -1.46 -1.83", "O 0.53 1.84 3.00", "O -1.32 -1.38 3.00", "F 2.44 2.94 -0.12", "F -1.33 -3.59 -0.12", "O -1.47 0.85 -3.46", "Y -1.35 2.96 2.41", "Y -3.24 -0.31 2.41", "O 2.49 -1.44 3.03", "Y 0.54 4.03 -1.07", "Y -3.22 -2.49 -1.07", "F 0.52 3.98 1.32", "F -3.19 -2.45 1.32", "O 2.46 0.81 -3.38", "O 0.53 -2.54 -3.38", "F 4.36 -0.32 -0.05", "F 2.46 -3.62 -0.05", "Y 0.55 1.84 -3.93", "Y -1.32 -1.40 -3.93", "O -3.47 2.00 -1.78"]}, "warnings_in_any_run_including_those_set_aside": {"cutoff_below_recommended": "The cutoff of 420 eV is below the recommended 500 eV.", "lost_moment": "An atom or the cell lost its initial magnetic moment."}, "run_times": ["a first look at one charge, with several r²SCAN relaxations side by side, in our DFT code (97 atoms): 149 s on 16 vCPUs (AMD EPYC).", "a stretch of the search, which is many r²SCAN relaxations and elastic bands, in our DFT code, 2 runs (97 to 289 atoms): 1,641 to 1,853 s each on 16 vCPUs (AMD EPYC).", "r²SCAN single point, in our DFT code, 2 runs (97 atoms): 26 to 54 s each on 16 vCPUs (AMD EPYC).", "r²SCAN single point, at the higher cutoff and on the finer mesh, in our DFT code, 3 runs (289 atoms): 106 to 125 s each on 16 vCPUs (AMD EPYC).", "relaxations in r²SCAN and then in HSE06, in our DFT code (97 atoms): 95 s on 16 vCPUs (AMD EPYC).", "elastic bands in r²SCAN and then in HSE06, with their ends' relaxations, in our DFT code, 2 runs (97 atoms): 510 to 515 s each on 16 vCPUs (AMD EPYC).", "HSE06 single point, in our DFT code (97 atoms): 61 s on 16 vCPUs (AMD EPYC).", "r²SCAN single points that test a closed shell against spin-polarised states, in our DFT code, 3 runs (97 to 289 atoms): 77 to 374 s each on 16 vCPUs (AMD EPYC)."]}